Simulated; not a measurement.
{"formula": "Rb4KNp3O12", "space_group": "I4/mmm", "property": "Mössbauer parameters", "of": {"nucleus": "237Np"}, "method": {"name": "r²SCAN", "program": "dft", "known_error": "In our tests its isomer shifts missed 6 measured ones by 6 mm/s on average, of a range of 92."}, "notes": ["The parameters are for atoms at rest. They are calculated with harder PAW data than usual. Velocities are for the γ ray of 59.54 keV. They are calculated without the U, on the structure and in the magnetic order that r²SCAN+U gave. The coupling is eQVzz, for the ground level's tabulated quadrupole moment Q of +3886 mb (Stone, IAEA, INDC(NDS)-0833, 2021). A site's number counts its element's sites in the structure's order.", "The isomer shift is against NpAl₂, from the density at the nucleus by a straight line that is fitted to the measured shifts of 6 sites. So few sites, of which only one is in a metal, make the known error itself unsure. The one of Np(VI) was missed by 16 mm/s when it was left out of the fit. We haven't compared this nucleus's calculated couplings with measured ones.", "Spin–orbit coupling is left out, which can move the gradients at and beside Np. In our tests it moved some heavy elements' by next to nothing, and Bi's in Bi₂Se₃ by over half.", "The gradients are those of the magnetic state, whose order, uneven filling of the orbitals or slight distortion can give a site a gradient or an asymmetry that the structure's symmetry forbids.", "The remaining notes are on the crystal's structure and ground state.", "The ground state's moments on neptunium are the spins alone, without the orbital moments that spin–orbit coupling brings. The real moments on neptunium, and their order, may be quite different, or they may vanish.", "With spin–orbit coupling a gap in r²SCAN+U is usually too narrow, so it needn't be nearer the real one than the gap without.", "r²SCAN+U can choose the wrong magnetic order, or give one to a crystal that really has none.", "With a U, an order of the f orbitals can distort a crystal far more than it really does."], "caution": "The crystal's structure or ground state is in some doubt; see the notes after the results.", "structure": {"cell": {"a": 8.781, "c": 8.761}, "sites": [["Rb", "8f", 0.25, 0.25, 0.25], ["K", "2a", 0, 0, 0], ["Np", "2b", 0, 0, 0.5], ["Np", "4c", 0, 0.5, 0], ["O", "4d", 0, 0.5, 0.25], ["O", "4e", 0, 0, 0.2894], ["O", "8i", 0.2902, 0, 0], ["O", "8j", 0.2581, 0.5, 0]], "relaxed_in": "r²SCAN+U (U = 1 eV on Np)", "starting_structure": "a calculated one from the Alexandria database"}, "values": {"sites": {"Np1": {"isomer_shift_mm_per_s": -80, "quadrupole_coupling_mm_per_s": null}, "Np2": {"isomer_shift_mm_per_s": -56, "quadrupole_coupling_mm_per_s": null}}, "mean_isomer_shift_mm_per_s": -64}, "ground_state": {"method": "r²SCAN+U", "program": "dft", "energy_above_hull_meV_per_atom": 0, "magnetic_order": "antiferromagnetic"}, "notes_on_the_results": {"notes": ["At Np1 the calculation gives a quadrupole coupling eQVzz of +196.09 mm/s, from Vzz = +100 along c (towards a neighbouring O) and η = 0, with Vzz in 10²¹ V/m².", "At Np2 the calculation gives a quadrupole coupling eQVzz of +152.00 mm/s, from Vzz = +77.7 at right angles to c (towards a neighbouring O) and η = 0.17, with Vzz in 10²¹ V/m².", "No quadrupole coupling is given as a value, since the f shell may be partly filled, and this calculation can't be relied on for which of its orbitals are filled.", "No hyperfine field is given, since at Np it usually comes mostly from the 5f electrons' orbital moment, which needs spin–orbit coupling.", "The remaining notes are on the crystal's structure and ground state.", "The crystal's relaxation began in space group Im-3m with 20 atoms in the primitive cell, and didn't keep that symmetry.", "The electrons with a U may settle in several states, and this is the lowest that a search found in this cell."]}, "run_times": {"this_property": ["r²SCAN single point (20 atoms, 3×3×3 k-mesh, spin-polarised): 57 s on 4 vCPUs (Intel Xeon).", "r²SCAN single point (20 atoms, 5×5×5 k-mesh, spin-polarised): 50 s on 16 vCPUs (Intel Xeon).", "r²SCAN single point with electric field gradients (20 atoms, 5×5×5 k-mesh, spin-polarised, 800 eV cutoff): 2.9 min on 16 vCPUs (Intel Xeon).", "Together these used 64 vCPU-minutes."]}}